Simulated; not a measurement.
{"formula": "MgMnV2O6", "space_group": "Cm", "property": "magnetic ground state among collinear orders", "method": {"name": "r²SCAN+U (U = 1.7 eV on Mn and 1 eV on V)", "program": "dft", "known_error": "On oxides and halides with a U in our tests, it told rightly whether a magnet has a net moment or is an antiferromagnet in 158 of 184, missed measured ordered moments by 0.3 μB on average, and gave an order to 10 of 11 that really have none. Its competing phases and elements may have used any of our builds. Put on one zero, their energies agreed within 0.13 meV per atom in nine of ten, but about one magnetic run in fifty ended in another state."}, "notes": ["The moments are spins alone, and a site's is that within a sphere whose radius is about 0.4 of its atom's shortest bond.", "A label such as V1 counts that element's sites, in the structure's order.", "In our tests on oxides, the gap in r²SCAN with a U missed measured ones by 0.5 eV on average, and was about as often too wide as too narrow."], "caution": "Some of these results are doubtful; see the notes after them.", "values": {"magnetic_order": "antiferromagnetic", "kind_of_order_is_decided_in_this_method": true, "net_moment_μB_per_formula_unit": 0.0, "site_moments_μB": {"Mn": [3.97, -3.97], "V1": [0.74, -0.74], "V2": [0.77, -0.77], "O1": [0.09, -0.09], "O2": [0.07, -0.07], "O4": [0.03, -0.03]}, "list_of_orders": [{"order": "the ground state's order (spins opposed in half of the V1–V2 pairs at 3.03 Å, none of the Mn–V2 pairs at 3.62 Å, none of the Mn–V1 pairs at 3.62 Å, all of the Mn–Mn pairs at 3.77 Å, all of the V1–V1 pairs at 3.77 Å, all of the V2–V2 pairs at 3.77 Å and none of the Mn–V1 pairs at 3.81 Å)", "energy_meV_per_magnetic_atom": -5.1}, {"order": "spins opposed in half of the V1–V2 pairs at 3.03 Å, none of the Mn–V2 pairs at 3.62 Å, none of the Mn–V1 pairs at 3.62 Å, all of the Mn–Mn pairs at 3.77 Å, all of the V1–V1 pairs at 3.77 Å, all of the V2–V2 pairs at 3.77 Å and half of the Mn–V1 pairs at 3.81 Å", "energy_meV_per_magnetic_atom": -4.1}, {"order": "spins opposed in half of the V1–V2 pairs at 3.03 Å, none of the Mn–V2 pairs at 3.62 Å, half of the Mn–V1 pairs at 3.62 Å, all of the Mn–Mn pairs at 3.77 Å, all of the V1–V1 pairs at 3.77 Å, all of the V2–V2 pairs at 3.77 Å and none of the Mn–V1 pairs at 3.81 Å", "energy_meV_per_magnetic_atom": -3.5}, {"order": "parallel spins", "energy_meV_per_magnetic_atom": 0}, {"order": "spins opposed in half of the V1–V2 pairs at 3.03 Å, all of the Mn–V2 pairs at 3.62 Å, none of the Mn–V1 pairs at 3.62 Å, all of the Mn–Mn pairs at 3.77 Å, all of the V1–V1 pairs at 3.77 Å, all of the V2–V2 pairs at 3.77 Å and all of the Mn–V1 pairs at 3.81 Å", "energy_meV_per_magnetic_atom": 17.5}, {"order": "Mn opposed to V (spins opposed in none of the V1–V2 pairs at 3.03 Å, all of the Mn–V2 pairs at 3.62 Å, all of the Mn–V1 pairs at 3.62 Å, none of the Mn–Mn pairs at 3.77 Å, none of the V1–V1 pairs at 3.77 Å, none of the V2–V2 pairs at 3.77 Å and all of the Mn–V1 pairs at 3.81 Å)", "energy_meV_per_magnetic_atom": 24}]}, "structure": {"cell": {"a": 10.878, "b": 3.762, "c": 7.448, "beta": 109.48}, "sites": [["Mg", "2a", 0, 0, 0], ["Mn", "2a", 0.3475, 0, 0.6882], ["V", "2a", 0.3521, 0, 0.1777], ["V", "2a", 0.9948, 0, 0.4987], ["O", "2a", 0.155, 0, 0.5675], ["O", "2a", 0.1912, 0, 0.0999], ["O", "2a", 0.4329, 0, 0.4532], ["O", "2a", 0.4302, 0, -0.0127], ["O", "2a", 0.9144, 0, 0.2217], ["O", "2a", 0.9314, 0, 0.7068]], "relaxed_in": "r²SCAN+U (U = 1.7 eV on Mn and 1 eV on V)", "starting_structure": "a calculated one from the Materials Project"}, "ground_state": {"method": "r²SCAN+U", "program": "dft", "energy_above_hull_meV_per_atom": 36}, "notes_on_the_results": {"notes": ["By their coarse meshes of k-points, the list's energies can be several meV off.", "The crystal's relaxation moved far from the starting structure.", "Spins are opposed in half of the V1–V2 pairs at 3.03 Å and in half of the Mn–V2 pairs at 3.10 Å. The spins form (110) layers 1.2 to 2.3 Å apart, two up and two down. The pairs that O bridges at over 140° are Mn–O–V at 3.62 Å (172°), all parallel; and V–O–V at 3.76 Å (142°), all opposed.", "This is the lowest state found from 20 collinear starts. The list's distances and energies, per Mn or V atom, are from rougher runs with fewer k-points, on the structure relaxed from parallel spins. With the two compared states relaxed and with the full k-points, this state lies 5.6 meV per Mn or V atom below parallel spins. The list leaves out further states, from −3.0 up.", "The electrons with a U may settle in several states, and this is the lowest that a search found in this cell."]}}